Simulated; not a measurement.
{"formula": "La2PdCu", "space_group": "P2_1/m", "property": "orbital make-up of the electronic states", "method": {"name": "r²SCAN, with Löwdin's projections of the states", "program": "our DFT code", "known_error": "In our tests on 61 crystals, our DFT code and VASP agreed within 0.05 eV on a centre and 1 point on a share nine times in ten, but another choice of orbitals often changes a share by 10 to 60% of itself, and typically moves a centre by 0.1 eV, or by 0.3 for an early metal's d and 0.7 for a metal's p."}, "notes": ["Our DFT code projects the states on free atoms' orbitals, made orthogonal by Löwdin's method, and our own script averages over energy, so counts and shares are approximate.", "A shell's centre is the mean energy of the middle 80% of its filled states, over all its element's atoms, and its marks are the means around their 10% and 90% points. Its count includes its share of the bonds, so a formally empty shell has one too.", "Energies are from the Fermi level, and states are counted down to −12 eV, or −17 for La 5d. A shell may have gaps between its marks, so its centre is a mean and needn't be a level. Weight in a distant band can pull a mark far out, and the centre too.", "Densities of states are of both spins, and are converged to about 5%, except beside narrow peaks and in dips. Those at the Fermi level are averaged over about 0.1 eV, so beside a steep edge they take in its tail.", "The rest of the states lies in shells that aren't named, such as most elements' outer s, or in no orbital, as between the atoms. Most metals' empty p shells aren't projected on, so their neighbours' counts and shares take in part of that weight.", "The d shell of La is wide enough to take in part of the neighbours' states, so its weight in the filled states and at the Fermi level can be too high.", "The f shell of La is empty in the free atom, so its count is mixed in from other states, and its weight in the filled states and at the Fermi level depends much on the projection."], "structure": {"cell": {"a": 5.886, "b": 4.629, "c": 7.934, "beta": 109.44}, "sites": [["La", "2e", 0.2296, 0.25, 0.4325], ["La", "2e", 0.2298, 0.25, 0.934], ["Pd", "2e", 0.6534, 0.25, 0.7871], ["Cu", "2e", 0.6483, 0.25, 0.287]], "relaxed_in": "r²SCAN", "starting_structure": "a calculated one from the Alexandria database"}, "values": {"filled_shells": {"La 5d": {"electrons_per_atom": 2.2, "centre_eV": -1.89, "lower_mark_eV": -4.1, "upper_mark_eV": -0.2}, "La 4f": {"electrons_per_atom": 0.1, "centre_eV": -1.93, "lower_mark_eV": -3.8, "upper_mark_eV": -0.1}, "Pd 4d": {"electrons_per_atom": 9.2, "centre_eV": -3.44, "lower_mark_eV": -4.1, "upper_mark_eV": -2.6}, "Cu 3d": {"electrons_per_atom": 9.7, "centre_eV": -3.19, "lower_mark_eV": -3.8, "upper_mark_eV": -2.7}}, "states_at_the_fermi_level_per_eV_per_atom": 0.94, "mean_states_per_eV_per_atom_in_ranges_from_the_fermi_level": {"−1.5 to 0 eV": 0.5, "−0.3 to 0 eV": 0.85, "0 to 0.3 eV": 0.92, "0 to 1.5 eV": 1.25}, "shares_at_the_fermi_level_percent": {"La 5d": 68, "La 4f": 6, "Pd 4d": 4, "Cu 3d": 2, "the rest": 20}, "states_at_the_fermi_level_per_eV_per_atom_of_its_element": {"La 5d": 1.26, "La 4f": 0.12, "Pd 4d": 0.14, "Cu 3d": 0.075}}, "ground_state": {"method": "r²SCAN", "program": "our DFT code", "energy_above_hull_meV_per_atom": 14, "magnetic_order": "none"}, "notes_on_the_results": {"notes": ["Within 1.5 eV of the Fermi level the density of states, per eV and atom and averaged over about 0.1 eV, is highest (1.87) at +1.20 eV. Within 1.5 eV of the Fermi level it is lowest (0.084) at −1.40 eV."]}, "run_times": {"this_property": ["Our DFT code, r²SCAN single point with density of states (8 atoms, 280 k-points, 1,512-point k-mesh for the density of states): 43 s on 16 vCPUs (AMD EPYC)."]}}